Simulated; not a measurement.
{"formula": "CsRb2AlAs2", "space_group": "Ibam", "property": "relaxed structure and formation energy", "method": {"name": "r²SCAN+rVV10", "program": "dft"}, "notes": ["A learned potential took the relaxation's first steps, and DFT finished it. No distortion of lower symmetry was looked for, except any that an order of spins or orbitals brings, so the crystal may be unstable against one.", "The hull is built from a list of measured and predicted phases of these elements, in the same method. Most of those were relaxed by a learned potential and then loosely by DFT, which in a few left the potential's cell as it was.", "The formation energy is relative to bcc Cs, bcc Rb, fcc Al and grey As.", "Our list of phases has no other structure of this formula, so none was compared."], "caution": "Some of these results are doubtful; see the notes after them.", "values": {"formation_energy_eV_per_atom": -0.626, "energy_above_hull_meV_per_atom": 36, "cohesive_energy_eV_per_atom": 2.68, "band_gap_eV": 0.65, "gap_is_direct": true, "least_direct_gap_eV": 0.65, "density_g_per_cm3": 3.79, "volume_Å3_per_atom": 35.12, "magnetic_order": "none", "dimensions_of_bonding": 3, "is_polar": false, "nearest_neighbours_Å": {"Al–As": 2.55, "Rb–As": 3.38, "Cs–Cs": 3.42}, "neighbours": {"Cs": "2 Cs at 3.42 Å, 4 As at 3.57 Å and 4 Rb at 4.00 Å", "Rb": "5 As at 3.38 to 3.89 Å, 2 Al at 3.55 Å and 2 Cs at 4.00 Å", "Al": "4 As at 2.55 Å [AlAs₄ tetrahedron, angles 96 to 119°]", "As": "2 Al at 2.55 Å (84° apart), 4 Rb (1 at 3.38, 1 at 3.56 and 2 at 3.68 Å) and 2 Cs at 3.57 Å"}, "shortest_distances_of_other_pairs_Å": {"Al–Al": 3.42}, "lowest_mixture_of_other_formulas": [{"formula": "Rb6AlAs3", "space_group": "P2_1/m", "share_of_atoms": 0.556, "formation_energy_eV_per_atom": -0.588, "structure_is_by_analogy": true}, {"formula": "Cs3Al2As3", "space_group": "P2_1/m", "share_of_atoms": 0.444, "formation_energy_eV_per_atom": -0.755, "structure_is_by_analogy": true}], "energy_above_that_mixture_meV_per_atom": 36}, "structure": {"cell": {"a": 8.5, "b": 14.501, "c": 6.839}, "sites": [["Cs", "4a", 0, 0, 0.25], ["Rb", "8j", 0.2029, 0.3213, 0], ["Al", "4b", 0.5, 0, 0.25], ["As", "8j", 0.1635, 0.5886, 0]], "relaxed_in": "r²SCAN+rVV10", "before_relaxation": {"source": "a calculated one from the Alexandria database", "space_group": "Ibam", "cell": {"a": 8.687, "b": 14.76, "c": 6.974}, "sites": [["Cs", "4a", 0, 0, 0.25], ["Rb", "8j", 0.1896, 0.3187, 0], ["Al", "4b", 0.5, 0, 0.25], ["As", "8j", 0.1645, 0.5859, 0]]}}, "notes_on_the_results": {"notes": ["With a gap as narrow as this crystal's, r²SCAN+rVV10 can put the wrong valley lowest, as it does in Ge.", "Through its 4 As, Al shares edges with 2 Al. That count leaves out Cs and Rb.", "No moments survive from a start with parallel spins.", "The band gap is direct, at Γ.", "At its size, the gap in r²SCAN+rVV10 is typically 20 to 40% too narrow, by our tests, and can be under half the real one."], "on_the_method": {"known_error": "On compounds with a large volume per atom in our tests, it missed measured formation enthalpies by 0.06 eV per atom and volumes by 1.7% on average. Its competing phases and elements may have used any of our builds. Put on one zero, their energies agreed within 0.13 meV per atom in nine of ten, but about one magnetic run in fifty ended in another state."}}, "run_times": {"relaxation_and_ground_state": ["The learned potential PET-MAD, first guess at the structure, which DFT may not use (12 atoms): 7 s on 4 vCPUs (AMD EPYC).", "r²SCAN+rVV10 single point (12 atoms, 24 k-points, spin-polarised): 19 s on 4 vCPUs (Intel Xeon).", "r²SCAN+rVV10 relaxation, 2 runs (12 atoms): 14 s (120 k-points, 2 steps) and 20 s (48 k-points, 7 steps) on 16 vCPUs (Intel Xeon).", "r²SCAN+rVV10 single point with band energies (12 atoms, 72 k-points, bands at 54 k-points): 13 s on 16 vCPUs (Intel Xeon).", "r²SCAN+rVV10 single point with band energies (12 atoms, 72 k-points, bands at 9 k-points): 25 s on 4 vCPUs (Intel Xeon).", "Together these used 16 vCPU-minutes."]}}